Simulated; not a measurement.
{"formula": "CsTlAgCl3", "space_group": "P2_1/m", "property": "spin–orbit splittings at the band edges", "method": {"name": "r²SCAN with spin–orbit coupling", "program": "dft", "known_error": "In our tests on 11 semiconductors with no atom heavier than tellurium, r²SCAN's split-off energies were typically 5% under the measured ones (in Carrier and Wei, arXiv:cond-mat/0403409), while its gaps are usually too narrow, and its spin splittings have had only one test against measurement (Sakano et al., arXiv:1205.3005)."}, "notes": ["The bands, and so the gap, were made self-consistent with spin–orbit coupling, with no atom moved.", "The crystal has an inversion, which with time reversal keeps every level twofold, so no band's spins are split.", "Coordinates of k are in the reciprocal axes of the conventional cell.", "The remaining notes are on the crystal's structure and ground state.", "r²SCAN+rVV10 puts Cu's and Ag's filled d levels too high, so such a compound's gap is typically 1 to 2 eV too narrow, and can close."], "values": {"r²SCAN_gap_without_the_coupling_eV": 3.44, "r²SCAN_gap_with_the_coupling_eV": 3.39, "valence_top_at": "near k = (0, 0.08, 0.5)", "conduction_bottom_at": "zone-boundary point k = (0.5, 0, 0)", "valence_spin_splitting_meV": 0, "valence_spin_splitting_coefficient_α_eV_Å": 0, "conduction_spin_splitting_meV": 0, "conduction_spin_splitting_coefficient_α_eV_Å": 0}, "structure": {"cell": {"a": 9.69, "b": 4.348, "c": 9.969, "beta": 101.49}, "sites": [["Cs", "2e", 0.1765, 0.25, 0.2175], ["Tl", "2e", 0.65, 0.25, 0.1634], ["Ag", "2e", 0.1158, 0.25, 0.6188], ["Cl", "2e", 0.1065, 0.25, 0.8675], ["Cl", "2e", 0.58, 0.25, 0.8593], ["Cl", "2e", 0.8299, 0.25, 0.5036]], "relaxed_in": "r²SCAN+rVV10", "starting_structure": "a calculated one from the Alexandria database"}, "ground_state": {"method": "r²SCAN+rVV10", "program": "dft", "energy_above_hull_meV_per_atom": 51, "magnetic_order": "none"}, "notes_on_the_results": {"notes": ["Without the coupling, neither edge is a threefold level that lies clear of the other bands, so no split-off energy is given."]}, "run_times": {"this_property": ["r²SCAN single point, 2 runs (12 atoms): 13 s (24 k-points) and 23 s (90 k-points) on 4 vCPUs (Intel Xeon).", "r²SCAN single point with band energies (12 atoms, 24 k-points, bands at 70 k-points): 23 s on 16 vCPUs (Intel Xeon).", "r²SCAN single point with band energies, 2 runs (12 atoms, 24 k-points): 20 s (bands at 15 k-points) and 26 s (bands at 31 k-points) on 4 vCPUs (Intel Xeon).", "r²SCAN+SOC single point with band energies (12 atoms, 24 k-points, with a search for the band edges over many further k-points): 23 s on 16 vCPUs (Intel Xeon).", "Together these used 18 vCPU-minutes."]}}